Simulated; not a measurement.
{"material": "amorphous C₅₈Si₃₆H₆ at 2.728 g/cm³", "family": "covalent amorphous films", "design": {"base": "C", "second": "H", "second_percent": 6, "third": "Si", "third_percent": 36, "fourth": null, "fourth_percent": 0, "packing": 103}, "nominal_atomic_percent": {"C": 58.0, "H": 6.0, "Si": 36.0}, "method": "One cell of this glass, which learned potentials quenched from the melt and DFT then relaxed. One cell's values scatter about the glass's. Springs hindered gas molecules from forming while it was hot, and where there is Si they also hinder any O from bonding to C or H. The density is an input. So fast a quench leaves far more dangling bonds than a real film has, and the composition may really crystallise or unmix. VASP then calculated the cells in r²SCAN+rVV10 at one k-point, without spin. A cell counts as relaxed if no force is over 0.15 eV/Å. A learned potential proposes how the ions follow a strain or a field, and directions in which it slides are pinned. That can leave one cell's modulus a fifth too high. The moduli are Voigt's averages, an upper bound. Neighbours are counted within 0.4 Å of the sum of their covalent radii but not across four-membered rings, and their means are over the atoms other than hydrogen. The mean bond length averages each kind of bond's median, and leaves out bonds to hydrogen. The formation energy is from the elements' crystals and molecules, whose runs had their own cutoff and k-meshes, with no correction. The electrons' responses are plain r²SCAN's. The spectrum is of independent electrons on a finer mesh, with the empty bands raised by HSE06's shift. The index is at 633 nm, from ε∞ in a finite field, with that spectrum's dispersion. A defect's absorption can pull a cell's index below √ε∞.", "check_against_measurements": {"summary": "Against measurements on deposited films, at their measured densities, this method's mean error, and its root-mean-square error in a change, were: Young's modulus 15% high and 31% (9 cases, and 4 with no value); index 31% high and 76% (10 cases, and 7 with no value); dielectric constant κ 4% low and 23% (13 cases, and 1 with no value). Over amorphous materials of all sorts, they were 1% high and 2% for 50 bond lengths, and 1% high and 13% for 53 coordination numbers. The index did no better than predicting no change. No formation energy or thermal conductivity was compared.", "properties": {"Young's modulus": {"bar": "missed, with an error in a change of 31%, against a bar of 22% and 143% for predicting no change", "least_change_taken_as_resolved": "37%"}, "dielectric constant κ": {"bar": "missed, with an error in a change of 23%, against a bar of 15% and 40% for predicting no change", "least_change_taken_as_resolved": "27%"}, "mean bond length": {"bar": "missed, with an error in a change of 2.7% among films, against a bar of 2% and 22% for predicting no change", "least_change_taken_as_resolved": "4%"}, "mean coordination number": {"bar": "missed, with an error in a change of 13% (15% among films), against a bar of 10% and 69% for predicting no change", "least_change_taken_as_resolved": "17%"}}, "failed": {"refractive index": "an error in a change of 76%, against a bar of 3.5% and 18% for predicting no change"}}, "atoms_in_the_cell": {"C": 60, "H": 6, "Si": 37}, "density_g_per_cm3": 2.728, "youngs_modulus_gpa": 287.49, "mean_coordination": 3.814, "mean_bond_length_angstrom": 1.837, "formation_energy_ev_per_atom": 0.312, "pressure_gpa": -5.004, "bulk_modulus_gpa": 152.619, "shear_modulus_gpa": 121.197, "hse06_gap_between_levels_at_gamma_ev": 0.565, "failures": ["It gave no response to a field. Its ε∞ was very uneven or far too large, as a level in the gap can make it, and is left out."], "structure_from_the_learned_potential": {"cubic_cell_side_angstrom": 10.244, "positions_angstrom": {"C": [[8.973, 3.273, 2.682], [9.455, 6.369, 0.764], [3.725, 3.307, 3.91], [9.281, 8.423, 3.276], [8.413, 3.261, 6.413], [1.663, 1.984, 0.693], [7.46, 4.681, 0.52], [9.153, 0.303, 6.845], [5.811, 2.1, 5.389], [6.138, 1.433, 0.693], [5.554, 7.14, 2.868], [8.975, 4.889, 0.58], [2.07, 6.624, 3.451], [4.16, 9.626, 4.827], [2.967, 8.752, 2.406], [2.467, 7.508, 9.587], [1.266, 0.45, 3.508], [8.842, 0.605, 5.316], [1.33, 4.737, 9.504], [2.497, 6.724, 4.934], [9.518, 8.054, 8.034], [0.94, 2.838, 5.723], [1.958, 8.671, 6.68], [8.937, 8.401, 9.413], [3.066, 7.357, 2.558], [3.37, 3.042, 7.184], [10.171, 5.044, 7.646], [0.786, 0.069, 9.068], [8.342, 7.364, 0.088], [6.032, 3.388, 8.311], [6.607, 4.95, 1.878], [6.248, 5.023, 5.398], [10.008, 3.005, 3.537], [2.136, 5.447, 5.664], [6.915, 8.028, 5.226], [7.388, 6.124, 7.733], [1.712, 8.065, 5.266], [1.284, 5.081, 8.08], [4.363, 6.681, 2.373], [3.608, 4.541, 7.528], [3.451, 9.84, 1.684], [0.938, 3.78, 3.239], [7.642, 2.722, 3.033], [5.247, 6.184, 9.795], [9.248, 6.095, 5.211], [0.825, 4.263, 1.945], [3.903, 2.097, 3.053], [4.602, 0.495, 7.83], [4.04, 3.89, 0.589], [2.394, 5.434, 7.186], [4.556, 7.883, 7.543], [9.649, 3.915, 1.521], [6.906, 6.336, 2.712], [0.995, 2.411, 7.112], [6.591, 10.128, 3.352], [9.123, 0.595, 1.397], [8.99, 2.545, 9.309], [6.38, 3.623, 2.69], [3.86, 0.508, 9.105], [2.16, 2.388, 7.826]], "H": [[3.591, 6.894, 5.029], [2.084, 8.522, 9.748], [4.384, 4.898, 6.83], [3.191, 2.991, 6.101], [2.095, 5.6, 3.116], [5.582, 0.007, 7.994]], "Si": [[9.403, 2.023, 7.578], [4.71, 10.084, 0.293], [7.074, 6.144, 9.589], [2.727, 7.271, 7.726], [0.433, 9.432, 7.538], [2.143, 3.888, 4.66], [7.366, 6.228, 4.632], [2.499, 1.146, 2.205], [5.05, 2.19, 7.167], [0.253, 7.251, 4.269], [7.122, 2.873, 9.779], [2.422, 9.338, 4.084], [9.977, 9.651, 0.077], [9.963, 2.06, 0.626], [0.165, 1.552, 4.579], [6.37, 7.612, 7.002], [8.005, 9.228, 7.855], [7.664, 2.175, 5.069], [5.456, 3.784, 4.391], [5.614, 8.636, 4.011], [8.404, 7.314, 1.992], [1.202, 6.326, 0.301], [3.831, 9.403, 6.67], [4.426, 7.81, 9.489], [4.658, 4.49, 9.08], [4.904, 5.416, 1.197], [5.062, 2.666, 1.655], [5.079, 0.901, 4.173], [6.983, 4.413, 6.96], [2.162, 3.769, 0.617], [7.372, 0.979, 2.034], [8.028, 9.389, 4.4], [0.037, 9.738, 2.392], [9.753, 4.245, 9.264], [9.121, 6.51, 7.148], [2.166, 1.208, 9.273], [9.87, 4.337, 5.883]]}}, "structure_relaxed_by_dft": {"cubic_cell_side_angstrom": 10.244, "positions_angstrom": {"C": [[8.976, 3.254, 2.7], [9.458, 6.408, 0.871], [3.762, 3.195, 3.979], [9.214, 8.46, 3.291], [8.505, 3.3, 6.411], [1.687, 1.996, 0.702], [7.478, 4.699, 0.562], [9.169, 0.318, 6.883], [5.853, 2.076, 5.412], [6.124, 1.41, 0.679], [5.371, 7.115, 2.89], [9.009, 4.934, 0.654], [1.867, 6.574, 3.428], [4.133, 9.636, 4.793], [2.806, 8.684, 2.302], [2.524, 7.581, 9.492], [1.247, 0.426, 3.503], [8.839, 0.589, 5.343], [1.382, 4.863, 9.595], [2.379, 6.667, 4.873], [9.546, 8.055, 8.036], [0.995, 2.724, 5.735], [1.951, 8.674, 6.637], [8.966, 8.419, 9.43], [2.763, 7.178, 2.292], [3.424, 3.066, 7.187], [10.219, 5.097, 7.694], [0.883, 0.05, 9.067], [8.377, 7.372, 0.115], [6.08, 3.39, 8.31], [6.597, 4.953, 1.895], [6.264, 5.003, 5.413], [9.991, 2.951, 3.578], [1.96, 5.386, 5.66], [6.866, 8.037, 5.214], [7.411, 6.119, 7.744], [1.672, 8.046, 5.232], [1.323, 5.13, 8.132], [4.215, 6.618, 2.322], [3.639, 4.578, 7.5], [3.392, 9.774, 1.658], [0.959, 3.646, 3.25], [7.636, 2.692, 3.017], [5.284, 6.196, 9.783], [9.202, 6.146, 5.219], [0.843, 4.194, 1.988], [3.913, 2.068, 3.047], [4.61, 0.493, 7.855], [4.062, 3.876, 0.567], [2.399, 5.418, 7.175], [4.582, 7.897, 7.497], [9.666, 3.948, 1.584], [6.809, 6.346, 2.73], [1.049, 2.4, 7.127], [6.561, 10.112, 3.329], [9.129, 0.595, 1.371], [9.057, 2.609, 9.335], [6.38, 3.603, 2.693], [3.902, 0.589, 9.124], [2.216, 2.45, 7.846]], "H": [[3.485, 6.748, 4.93], [2.168, 8.624, 9.549], [4.424, 4.94, 6.809], [3.245, 2.988, 6.105], [1.744, 5.549, 3.137], [5.571, 10.199, 7.991]], "Si": [[9.447, 2.058, 7.593], [4.749, 10.038, 0.309], [7.122, 6.165, 9.607], [2.741, 7.277, 7.662], [0.453, 9.433, 7.521], [2.145, 3.784, 4.679], [7.33, 6.245, 4.632], [2.481, 1.13, 2.226], [5.095, 2.21, 7.171], [0.161, 7.294, 4.257], [7.172, 2.923, 9.793], [2.398, 9.295, 4.031], [10.024, 9.64, 0.095], [9.98, 2.077, 0.661], [0.148, 1.487, 4.599], [6.422, 7.657, 7.013], [8.037, 9.236, 7.905], [7.727, 2.191, 5.076], [5.523, 3.736, 4.424], [5.563, 8.611, 3.998], [8.322, 7.35, 2.02], [1.434, 6.545, 0.453], [3.812, 9.399, 6.629], [4.45, 7.798, 9.427], [4.691, 4.51, 9.06], [4.913, 5.42, 1.175], [5.086, 2.662, 1.63], [5.133, 0.878, 4.177], [7.043, 4.425, 6.964], [2.184, 3.8, 0.644], [7.38, 0.959, 2.015], [7.988, 9.396, 4.423], [0.014, 9.718, 2.395], [9.804, 4.346, 9.334], [9.121, 6.533, 7.145], [2.175, 1.278, 9.28], [10.004, 4.467, 5.868]]}}, "run_times": ["melt and quenches on learned NEPs in LAMMPS, and an anneal on PET-MAD-S 1.6, 6 runs (102 to 103 atoms): 4,833 to 6,690 s each on 4 vCPUs (AMD EPYC).", "r²SCAN+rVV10 relaxation in VASP, 5 runs (102 to 103 atoms): 239 to 985 s each on 16 vCPUs (AMD EPYC, Intel Xeon).", "r²SCAN response to a field in VASP, with no result, 2 runs: 31 to 60 s each on 16 vCPUs (AMD EPYC, Intel Xeon).", "r²SCAN+rVV10 elastic constants in VASP, 5 runs (102 to 103 atoms): 583 to 847 s each on 16 vCPUs (AMD EPYC, Intel Xeon).", "HSE06 levels in VASP, 3 runs (102 to 103 atoms): 104 to 704 s each on 16 vCPUs (AMD EPYC).", "r²SCAN optical spectrum in VASP, 3 runs (102 to 103 atoms): 338 to 948 s each on 16 vCPUs (AMD EPYC).", "r²SCAN response to a field in VASP (103 atoms): 1,594 s on 16 vCPUs (AMD EPYC).", "r²SCAN+rVV10 force constants in VASP (103 atoms): 349 s on 16 vCPUs (Intel Xeon)."]}